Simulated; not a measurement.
{"formula": "InAl3(BO3)4", "space_group": "R32", "property": "spin–orbit splittings at the band edges", "method": {"name": "r²SCAN with spin–orbit coupling", "program": "dft", "known_error": "In our tests on 11 semiconductors with no atom heavier than tellurium, r²SCAN's split-off energies were typically 5% under the measured ones (in Carrier and Wei, arXiv:cond-mat/0403409), while its gaps are usually too narrow, and its spin splittings have had only one test against measurement (Sakano et al., arXiv:1205.3005)."}, "notes": ["The bands, and so the gap, were made self-consistent with spin–orbit coupling, with no atom moved.", "Coordinates of k are in the reciprocal axes of the conventional cell.", "The remaining notes are on the crystal's structure and ground state.", "The gap in r²SCAN is typically 20 to 30% too narrow, by our tests."], "structure": {"cell": {"a": 9.249, "c": 7.129}, "sites": [["In", "3a", 0, 0, 0], ["Al", "9d", 0.556, 0, 0], ["B", "3b", 0, 0, 0.5], ["B", "9e", 0.446, 0, 0.5], ["O", "9e", 0.5932, 0, 0.5], ["O", "9e", 0.8513, 0, 0.5], ["O", "18f", 0.0324, 0.2145, 0.1828]], "relaxed_in": "r²SCAN", "starting_structure": "a calculated one from the Alexandria database"}, "values": {"r²SCAN_gap_without_the_coupling_eV": 3.69, "r²SCAN_gap_with_the_coupling_eV": 3.69, "valence_top_at": "near k = (0.33, 0.33, 0.5)", "conduction_bottom_at": "Γ", "valence_spin_splitting_meV": 0, "conduction_spin_splitting_meV": 0, "conduction_spin_splitting_coefficient_α_eV_Å": "under 0.05"}, "ground_state": {"method": "r²SCAN", "program": "dft", "energy_above_hull_meV_per_atom": 10, "magnetic_order": "none"}, "notes_on_the_results": {"notes": ["Without the coupling, neither edge is a threefold level that lies clear of the other bands, so no split-off energy is given.", "Spins at the valence edge: the band's two branches lie within 1 meV of each other. The edge is a valley away from the k-points at which time reversal makes them meet, so it has no linear coefficient.", "Spins at the conduction edge: the band's two branches lie within 1 meV of each other. Near Γ they have no splitting that is linear in k, or one with a coefficient under 0.05 eV Å."]}, "run_times": {"this_property": ["r²SCAN+SOC single point with band energies (20 atoms, 4×4×4 k-mesh, with a search for the band edges over many further k-points): 23 s on 16 vCPUs (AMD EPYC)."]}}